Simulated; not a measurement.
{"series": "ZnS with 2 X on cation sites, in a cell of 48 formula units, stress-free", "what_changes": "the element X", "about": "These values are gathered from the members' own records, and the series may have further members that aren't given here. A pair of members is compared in the methods that have both. The methods disagree on it if two put it in opposite orders, each by more than any stated margin, and it's otherwise too close to tell if one is within that margin. Signs are counted likewise. A percentage is null where the mean size is within the margin. Agreement between methods doesn't show that they're right.", "quantities": [{"quantity": "the wurtzite phase's gap, in eV", "methods_and_checks": ["DFT, from structures that the learned potential PET-MAD proposed. Each semilocal functional has its own relaxations, and any other method is a single point on those of r²SCAN+rVV10. The gap counts a defect's level. The nearest checks against measurements follow. The HSE06 gap, against AlScN, AlBN, AlYN and ZnMgO films: 12% off on 13 values (mark 10%); the changes are 39% off; 7 of 8 go the right way. This missed our marks."], "members": [{"member": "Mg", "r²SCAN+rVV10": 2.82, "r²SCAN": 2.82, "PBEsol": 2.19, "LDA": 2.23, "HSE06": 3.53}, {"member": "Ca", "r²SCAN+rVV10": 2.78, "r²SCAN": 2.78, "PBEsol": 2.17, "LDA": 2.2, "HSE06": 3.49}, {"member": "Cd", "r²SCAN+rVV10": 2.7, "r²SCAN": 2.7, "PBEsol": 2.09, "LDA": 2.11, "HSE06": 3.41}], "agreement": {"margin": 0.03, "all methods": {"on_each_member's_sign": {"agree": 3, "disagree": 0}, "on_each_pair's_order": {"agree": 2, "disagree": 0, "too_close_to_tell": 1}}, "r²SCAN against r²SCAN+rVV10": {"on_each_member's_sign": {"agree": 3, "disagree": 0}, "on_each_pair's_order": {"agree": 3, "disagree": 0}, "mean_difference": 0.0, "mean_absolute_difference_as_percent_of_the_mean_size": 0.0, "mean_absolute_difference_in_changes_between_members_as_percent_of_their_mean_size": 0.0}, "PBEsol against r²SCAN+rVV10": {"on_each_member's_sign": {"agree": 3, "disagree": 0}, "on_each_pair's_order": {"agree": 2, "disagree": 0, "too_close_to_tell": 1}, "mean_difference": -0.617, "mean_absolute_difference_as_percent_of_the_mean_size": 22.3, "mean_absolute_difference_in_changes_between_members_as_percent_of_their_mean_size": 16.7}, "LDA against r²SCAN+rVV10": {"on_each_member's_sign": {"agree": 3, "disagree": 0}, "on_each_pair's_order": {"agree": 2, "disagree": 0, "too_close_to_tell": 1}, "mean_difference": -0.587, "mean_absolute_difference_as_percent_of_the_mean_size": 21.2, "mean_absolute_difference_in_changes_between_members_as_percent_of_their_mean_size": 8.3}, "HSE06 against r²SCAN+rVV10": {"on_each_member's_sign": {"agree": 3, "disagree": 0}, "on_each_pair's_order": {"agree": 3, "disagree": 0}, "mean_difference": 0.71, "mean_absolute_difference_as_percent_of_the_mean_size": 25.7, "mean_absolute_difference_in_changes_between_members_as_percent_of_their_mean_size": 0.0}}}, {"quantity": "the barrier to uniform reversal by the layered hexagonal structure, in meV per formula unit", "methods_and_checks": ["DFT, from structures that the learned potential PET-MAD proposed. Each semilocal functional has its own relaxations, and any other method is a single point on those of r²SCAN+rVV10. A barrier is its top over the starting state, so it leaves out the larger climb from any lower structure on the way. Barriers have no measured values. The nearest checks against measurements follow, for r²SCAN+rVV10. The steepest slope of a uniform reversal's energy against its polarisation, in stress-free cells, against alloy films' coercive fields: 4.0 times as large on 9 values (mark 50%). This missed our marks. In clamped AlScN it's 6 times. Films switch by nuclei and moving walls. That slope's relative changes, against those of coercive fields: the changes are 39% off; 12 of 14 go the right way. This met our marks."], "members": [{"member": "Mg", "r²SCAN+rVV10": 336.6, "r²SCAN": 335.1, "PBEsol": 327.1, "LDA": 346.6, "HSE06": 323.3}, {"member": "Ca", "r²SCAN+rVV10": 317.8, "r²SCAN": 316.5, "PBEsol": 310.0, "LDA": 326.7, "HSE06": 307.6}, {"member": "Cd", "r²SCAN+rVV10": 342.1, "r²SCAN": 340.7, "PBEsol": 334.8, "LDA": 354.7, "HSE06": 329.6}], "agreement": {"margin": 2.0, "all methods": {"on_each_member's_sign": {"agree": 3, "disagree": 0}, "on_each_pair's_order": {"agree": 3, "disagree": 0}}, "r²SCAN against r²SCAN+rVV10": {"on_each_member's_sign": {"agree": 3, "disagree": 0}, "on_each_pair's_order": {"agree": 3, "disagree": 0}, "mean_difference": -1.4, "mean_absolute_difference_as_percent_of_the_mean_size": 0.4, "mean_absolute_difference_in_changes_between_members_as_percent_of_their_mean_size": 0.8}, "PBEsol against r²SCAN+rVV10": {"on_each_member's_sign": {"agree": 3, "disagree": 0}, "on_each_pair's_order": {"agree": 3, "disagree": 0}, "mean_difference": -8.2, "mean_absolute_difference_as_percent_of_the_mean_size": 2.5, "mean_absolute_difference_in_changes_between_members_as_percent_of_their_mean_size": 9.1}, "LDA against r²SCAN+rVV10": {"on_each_member's_sign": {"agree": 3, "disagree": 0}, "on_each_pair's_order": {"agree": 3, "disagree": 0}, "mean_difference": 10.5, "mean_absolute_difference_as_percent_of_the_mean_size": 3.2, "mean_absolute_difference_in_changes_between_members_as_percent_of_their_mean_size": 15.2}, "HSE06 against r²SCAN+rVV10": {"on_each_member's_sign": {"agree": 3, "disagree": 0}, "on_each_pair's_order": {"agree": 3, "disagree": 0}, "mean_difference": -12.0, "mean_absolute_difference_as_percent_of_the_mean_size": 3.6, "mean_absolute_difference_in_changes_between_members_as_percent_of_their_mean_size": 12.8}}}, {"quantity": "the barrier on the lowest free path found, in meV per formula unit", "methods_and_checks": ["DFT, from structures that the learned potential PET-MAD proposed. Each semilocal functional has its own relaxations, and any other method is a single point on those of r²SCAN+rVV10. A barrier is its top over the starting state, so it leaves out the larger climb from any lower structure on the way. On a free path the rows of atoms needn't reverse in step, so its barrier depends on the cell's size. The main method is r²SCAN+rVV10. The other methods have only the saddle that is highest in the main one. Barriers have no measured values. The nearest checks against measurements follow, for r²SCAN+rVV10. The steepest slope of a uniform reversal's energy against its polarisation, in stress-free cells, against alloy films' coercive fields: 4.0 times as large on 9 values (mark 50%). This missed our marks. In clamped AlScN it's 6 times. Films switch by nuclei and moving walls. That slope's relative changes, against those of coercive fields: the changes are 39% off; 12 of 14 go the right way. This met our marks."], "members": [{"member": "Mg", "r²SCAN+rVV10": 84.1, "r²SCAN": 77.3, "PBEsol": 77.0, "LDA": 86.0, "HSE06": 70.2}, {"member": "Ca", "r²SCAN+rVV10": 79.0, "r²SCAN": 73.4, "PBEsol": 72.4, "LDA": 79.9, "HSE06": 68.4}, {"member": "Cd", "r²SCAN+rVV10": 85.6, "r²SCAN": 78.4, "PBEsol": 78.5, "LDA": 87.7, "HSE06": 71.2}], "agreement": {"margin": 2.0, "all methods": {"on_each_member's_sign": {"agree": 3, "disagree": 0}, "on_each_pair's_order": {"agree": 1, "disagree": 0, "too_close_to_tell": 2}}, "r²SCAN against r²SCAN+rVV10": {"on_each_member's_sign": {"agree": 3, "disagree": 0}, "on_each_pair's_order": {"agree": 2, "disagree": 0, "too_close_to_tell": 1}, "mean_difference": -6.53, "mean_absolute_difference_as_percent_of_the_mean_size": 7.9, "mean_absolute_difference_in_changes_between_members_as_percent_of_their_mean_size": 24.2}, "PBEsol against r²SCAN+rVV10": {"on_each_member's_sign": {"agree": 3, "disagree": 0}, "on_each_pair's_order": {"agree": 2, "disagree": 0, "too_close_to_tell": 1}, "mean_difference": -6.93, "mean_absolute_difference_as_percent_of_the_mean_size": 8.4, "mean_absolute_difference_in_changes_between_members_as_percent_of_their_mean_size": 7.6}, "LDA against r²SCAN+rVV10": {"on_each_member's_sign": {"agree": 3, "disagree": 0}, "on_each_pair's_order": {"agree": 2, "disagree": 0, "too_close_to_tell": 1}, "mean_difference": 1.63, "mean_absolute_difference_as_percent_of_the_mean_size": 2.0, "mean_absolute_difference_in_changes_between_members_as_percent_of_their_mean_size": 18.2}, "HSE06 against r²SCAN+rVV10": {"on_each_member's_sign": {"agree": 3, "disagree": 0}, "on_each_pair's_order": {"agree": 1, "disagree": 0, "too_close_to_tell": 2}, "mean_difference": -13.0, "mean_absolute_difference_as_percent_of_the_mean_size": 15.6, "mean_absolute_difference_in_changes_between_members_as_percent_of_their_mean_size": 57.6}}}, {"quantity": "the polarisation that reverses by the layered hexagonal structure, in μC/cm²", "methods_and_checks": ["DFT, from structures that the learned potential PET-MAD proposed. Each semilocal functional has its own relaxations, and any other method is a single point on those of r²SCAN+rVV10. The nearest checks against measurements follow, for r²SCAN+rVV10. The polarisation, against the remanent one of AlScN, AlBN, AlYN, AlGdN, GaScN and ZnMgO films: 7% off on 15 values (mark 10%); the changes are 37% off; 6 of 6 go the right way. This met our marks."], "members": [{"member": "Mg", "r²SCAN+rVV10": 63.8, "r²SCAN": 63.2, "PBEsol": 64.0, "LDA": 65.7}, {"member": "Ca", "r²SCAN+rVV10": 62.9, "r²SCAN": 62.3, "PBEsol": 63.2, "LDA": 64.8}, {"member": "Cd", "r²SCAN+rVV10": 63.7, "r²SCAN": 63.0, "PBEsol": 63.9, "LDA": 65.6}], "agreement": {"margin": 0.3, "all methods": {"on_each_member's_sign": {"agree": 3, "disagree": 0}, "on_each_pair's_order": {"agree": 2, "disagree": 0, "too_close_to_tell": 1}}, "r²SCAN against r²SCAN+rVV10": {"on_each_member's_sign": {"agree": 3, "disagree": 0}, "on_each_pair's_order": {"agree": 2, "disagree": 0, "too_close_to_tell": 1}, "mean_difference": -0.633, "mean_absolute_difference_as_percent_of_the_mean_size": 1.0, "mean_absolute_difference_in_changes_between_members_as_percent_of_their_mean_size": 11.1}, "PBEsol against r²SCAN+rVV10": {"on_each_member's_sign": {"agree": 3, "disagree": 0}, "on_each_pair's_order": {"agree": 2, "disagree": 0, "too_close_to_tell": 1}, "mean_difference": 0.233, "mean_absolute_difference_as_percent_of_the_mean_size": 0.4, "mean_absolute_difference_in_changes_between_members_as_percent_of_their_mean_size": 11.1}, "LDA against r²SCAN+rVV10": {"on_each_member's_sign": {"agree": 3, "disagree": 0}, "on_each_pair's_order": {"agree": 2, "disagree": 0, "too_close_to_tell": 1}, "mean_difference": 1.9, "mean_absolute_difference_as_percent_of_the_mean_size": 3.0, "mean_absolute_difference_in_changes_between_members_as_percent_of_their_mean_size": 0.0}}}]}